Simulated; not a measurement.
{"formula": "AgF", "space_group": "Pm-3m", "property": "orbital make-up of the electronic states", "method": {"name": "r²SCAN, with Löwdin's projections of the states", "program": "our DFT code", "known_error": "In our tests on 61 crystals, our DFT code and VASP agreed within 0.05 eV on a centre and 1 point on a share nine times in ten, but another choice of orbitals often changes a share by 10 to 60% of itself, and typically moves a centre by 0.1 eV, or by 0.3 for an early metal's d and 0.7 for a metal's p."}, "notes": ["Our DFT code projects the states on free atoms' orbitals, made orthogonal by Löwdin's method, and our own script averages over energy, so counts and shares are approximate.", "A shell's centre is the mean energy of the middle 80% of its filled states, over all its element's atoms, and its marks are the means around their 10% and 90% points. Its count includes its share of the bonds, so a formally empty shell has one too.", "What a shell has below the lowest energy that is counted, as in the 2s bands of N, O and F, is left out, so its count can be short.", "Energies are from the Fermi level, and states are counted down to −12 eV. A shell may have gaps between its marks, so its centre is a mean and needn't be a level. Weight in a distant band can pull a mark far out, and the centre too.", "Densities of states are of both spins, and are converged to about 5%, except beside narrow peaks and in dips. Those at the Fermi level are averaged over about 0.1 eV, so beside a steep edge they take in its tail.", "The rest of the states lies in shells that aren't named, such as most elements' outer s, or in no orbital, as between the atoms. Most metals' empty p shells aren't projected on, so their neighbours' counts and shares take in part of that weight.", "The remaining notes are on the crystal's structure and ground state.", "r²SCAN puts Cu's and Ag's filled d levels too high, so such a compound's gap is typically 1 to 2 eV too narrow, and can close."], "caution": "Some of these results are doubtful; see the notes after them.", "structure": {"cell": {"a": 2.976}, "sites": [["Ag", "1a", 0, 0, 0], ["F", "1b", 0.5, 0.5, 0.5]], "relaxed_in": "r²SCAN", "starting_structure": "a calculated one from the Materials Cloud three-dimensional crystals database, as copied in the data set Massive Atomic Diversity"}, "values": {"filled_shells": {"Ag 4d": {"electrons_per_atom": 9.9, "centre_eV": -1.37, "lower_mark_eV": -3.4, "upper_mark_eV": -0.5}, "F 2p": {"electrons_per_atom": 5.7, "centre_eV": -3.43, "lower_mark_eV": -4.7, "upper_mark_eV": -0.6}}, "states_at_the_fermi_level_per_eV_per_atom": 0.018, "mean_states_per_eV_per_atom_in_ranges_from_the_fermi_level": {"−1.5 to 0 eV": 2.43, "−0.3 to 0 eV": 0.71, "0 to 0.3 eV": 0.006, "0 to 1.5 eV": 0.02}, "shares_at_the_fermi_level_percent": {"Ag 4d": 60, "F 2p": 38, "the rest": 3}, "states_at_the_fermi_level_per_eV_per_atom_of_its_element": {"Ag 4d": 0.022, "F 2p": 0.014}}, "ground_state": {"method": "r²SCAN", "program": "our DFT code", "energy_above_hull_meV_per_atom": 0, "magnetic_order": "none"}, "notes_on_the_results": {"notes": ["Averaged over about 0.1 eV, the curve that gives the ranges' means has 0.062 at its own Fermi level, so the figures at the Fermi level depend much on how the states are smeared and sampled.", "Within 1.5 eV of the Fermi level the density of states, per eV and atom and averaged over about 0.1 eV, is highest (3.50) at −0.50 eV. It stays above half of that from −1.63 to −0.28 eV. Within 1.5 eV of the Fermi level it is lowest (0.006) at +0.15 eV."]}, "run_times": {"this_property": ["Our DFT code, r²SCAN single point with density of states (2 atoms, 12×12×12 k-mesh, 22×22×22 k-mesh for the density of states): 5 s on 4 vCPUs (Intel Xeon)."]}}